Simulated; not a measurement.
{"formula": "IrV2S6", "space_group": "P-1", "property": "relaxed structure and formation energy", "method": {"name": "r²SCAN+rVV10", "program": "dft", "known_error": "On layered crystals in our tests, it missed measured formation enthalpies by 0.08 eV per atom and volumes by 1.9% on average. Its competing phases and elements may have used any of our builds. Put on one zero, their energies agreed within 0.13 meV per atom in nine of ten, but about one magnetic run in fifty ended in another state."}, "notes": ["A learned potential took the relaxation's first steps, and DFT finished it. No distortion of lower symmetry was looked for, except any that an order of spins or orbitals brings, so the crystal may be unstable against one.", "The values with spin–orbit coupling rest on a further run, with no atom moved and the spins started along c. All the others leave it out.", "The hull is built from a list of measured and predicted phases of these elements, in the same method. Most of those were relaxed by a learned potential and then loosely by DFT, which in a few left the potential's cell as it was.", "In our tests the cohesive energies of 22 transition metals missed by 0.4 eV per atom on average, and a compound carries its elements' errors in proportion.", "A label such as V1 counts that element's sites, in the structure's order.", "The formation energy is relative to fcc Ir, bcc V and orthorhombic S₈.", "Our list of phases has no other structure of this formula, so none was compared.", "Without a U, the gap in r²SCAN+rVV10 of a compound with moments on an open d shell can be several times too narrow.", "r²SCAN+rVV10 can choose the wrong magnetic order, or give one to a crystal that really has none."], "caution": "Some of these results are doubtful; see the notes after them.", "structure": {"cell": {"a": 6.743, "b": 7.71, "c": 7.74, "alpha": 65.91, "beta": 77.1, "gamma": 64.33}, "sites": [["Ir", "2i", 0.2434, 0.0136, 0.4773], ["V", "2i", 0.0782, 0.7005, 0.7991], ["V", "2i", 0.3597, 0.3344, 0.1651], ["S", "2i", 0.032, 0.576, 0.1667], ["S", "2i", 0.1244, 0.7551, 0.4912], ["S", "2i", 0.2377, 0.9055, 0.8162], ["S", "2i", 0.2795, 0.0838, 0.1477], ["S", "2i", 0.3912, 0.2338, 0.489], ["S", "2i", 0.4535, 0.4425, 0.8447]], "relaxed_in": "r²SCAN+rVV10", "before_relaxation": {"source": "a calculated one from the Alexandria database", "space_group": "C2/m", "cell": {"a": 15.998, "b": 3.301, "c": 7.604, "beta": 116.02}, "sites": [["Ir", "2a", 0, 0, 0], ["V", "4i", 0.3486, 0, 0.7065], ["S", "4i", 0.1652, 0, 0.089], ["S", "4i", 0.178, 0, 0.5423], ["S", "4i", 0.4993, 0, 0.7694]]}}, "values": {"formation_energy_eV_per_atom": -0.832, "energy_above_hull_meV_per_atom": 61, "cohesive_energy_eV_per_atom": 4.82, "band_gap_eV": 0.67, "gap_is_direct": false, "least_direct_gap_eV": 0.76, "density_g_per_cm3": 4.89, "volume_Å3_per_atom": 18.36, "magnetic_order": "antiferromagnetic", "kind_of_order_is_decided_in_this_method": false, "net_moment_μB_per_formula_unit": 0.0, "formation_energy_with_spin_orbit_eV_per_atom": -0.831, "band_gap_with_spin_orbit_eV": 0.67, "dimensions_of_bonding": 2, "is_polar": false, "nearest_neighbours_Å": {"V–S": 2.19, "Ir–S": 2.35}, "neighbours": {"Ir": "6 S at 2.35 to 2.41 Å and 3 V (1 at 2.87, 1 at 2.92 and 1 at 3.08 Å) [IrS₆ octahedron, angles 82 to 101°]", "V1": "6 S at 2.22 to 2.60 Å, 2 Ir at 2.87 and 3.08 Å and 1 V at 3.02 Å [VS₆ octahedron, uneven bonds, angles 77 to 107°]", "V2": "6 S at 2.19 to 2.53 Å, 1 Ir at 2.92 Å and 1 V at 3.02 Å [VS₆ octahedron, uneven bonds, angles 77 to 103°]", "S1 and S6": "3 V at 2.19 to 2.60 Å", "S2 and S5": "1 V at 2.22 to 2.33 Å and 2 Ir at 2.35 to 2.41 Å", "S3 and S4": "2 V at 2.28 to 2.53 Å and 1 Ir at 2.36 to 2.40 Å"}, "shortest_distances_of_other_pairs_Å": {"Ir–Ir": 3.31}, "lowest_mixture_of_other_formulas": [{"formula": "V5S8", "space_group": "C2/m", "share_of_atoms": 0.562, "formation_energy_eV_per_atom": -1.218, "structure_is_from": "the Materials Project"}, {"formula": "Ir3S8", "space_group": "R-3", "share_of_atoms": 0.407, "formation_energy_eV_per_atom": -0.461, "structure_is_from": "the Materials Project"}, {"formula": "VS4", "space_group": "C2/c", "share_of_atoms": 0.031, "formation_energy_eV_per_atom": -0.661, "structure_is_from": "the Materials Project"}], "energy_above_that_mixture_meV_per_atom": 61}, "notes_on_the_results": {"notes": ["The lowest orders lie so close that the rougher and the final runs rank them differently, so the kind of order isn't decided.", "The crystal's relaxation began in space group C2/m with 9 atoms in the primitive cell, and didn't keep that symmetry.", "Through its 6 S, Ir shares edges with 2 Ir and 4 V. Through its 6 S, each V shares edges with 2 Ir and 4 V.", "The strongest bonds, judged by their lengths, form layers, and the shortest contact between those is S–S at 3.43 Å.", "Against the structure on which the magnetic orders were first compared, the lowest one's relaxation shifts atoms by up to 0.41 Å.", "The band gap is indirect, from the zone-boundary point k = (0, 0, 0.5) to the zone-boundary point k = (0, 0.5, 0). The least direct gap lies at the zone-boundary point k = (0, 0, 0.5). Here k is in the reciprocal axes of the conventional cell."]}, "run_times": {"relaxation_and_ground_state": ["The learned potential PET-OMat, first guess at the structure, which DFT may not use (9 atoms): 14 s on 4 vCPUs (AMD EPYC).", "r²SCAN+rVV10 single point, 2 runs (9 atoms): 11 s (192 k-points, light settings) and 12 s (60 k-points, spin-polarised) on 4 vCPUs (AMD EPYC).", "r²SCAN+rVV10 single point, 39 runs (spin-polarised): from 7 s (9 atoms, 192 k-points, light settings) to 68 s (36 atoms, 72 k-points, light settings) on 16 vCPUs (AMD EPYC), summing to 11 min.", "r²SCAN+rVV10 relaxation, 19 runs (spin-polarised): from 18 s (9 atoms, 240 k-points, 6 steps) to 5.4 min (36 atoms, 75 k-points, 12 steps) on 16 vCPUs, summing to 35 min.", "r²SCAN+rVV10 single point with band energies, 3 runs (18 atoms, spin-polarised): from 22 s (48 k-points, bands at 14 k-points) to 86 s (120 k-points, bands at 239 k-points) on 16 vCPUs (AMD EPYC), summing to 2.7 min.", "r²SCAN+rVV10+SOC single point with band energies (18 atoms, 48 k-points, bands at 14 k-points): 69 s on 16 vCPUs (AMD EPYC).", "Together these used 13 vCPU-hours."]}}